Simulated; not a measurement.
{"formula": "Ca2SnGeN4", "space_group": "Pmn2_1", "property": "spontaneous polarisation and its reversal", "method": {"name": "r²SCAN, by the Berry phase along a path from a relaxed non-polar structure, at 0 K", "program": "The DFT code, with our own scripts for that structure, the path, the branch and the barrier", "known_error": "No measurement tests this route's polarisation, but those of 22 ferroelectric phases were typically 28% from the measured ones in our tests."}, "notes": ["The polarisation by this route is the change from the reference, a non-polar structure halfway to the reversed crystal, on the one branch that the Berry phase follows over 10 points of a path from there to the crystal, which are interpolated and not relaxed. It is the charge that this route carries, and one that moves other atoms, or turns whole molecules, can give another size or the opposite sign.", "The reference was relaxed with its symmetry held, and is given with its own axes, origin and order of sites.", "The reference is the top of the path. Another route could be easier.", "Of five far references that were found, DFT was given only the two that a learned potential, PET-OMat, chose after relaxing each itself. No value here is the potential's.", "References were sought only in the crystal's primitive cell. An antipolar order that needs a larger cell wasn't tried, and could lie far lower, even below the crystal.", "The values leave out spin–orbit coupling.", "The remaining notes are on the crystal's structure and ground state.", "The gap in r²SCAN is typically 20 to 30% too narrow, by our tests."], "caution": "Some of these results are doubtful; see the notes after them.", "values": {"spontaneous_polarisation_μC_per_cm2": null, "switching_barrier_upper_bound_meV_per_atom": 120, "polar_well_depth_upper_bound_meV_per_atom": 120, "ideal_switching_field_upper_bound_MV_per_cm": null, "polarisation_by_this_route_μC_per_cm2": 17.5, "its_components_along_the_axes_μC_per_cm2": {"c": 17.5}, "quanta_between_branches_μC_per_cm2": {"c": 35.9}, "shifts_along_the_polarisation_Å": {"Ca": 0.21, "Sn": 0.1, "Ge": 0.07, "N1": -0.56, "N2": -0.44, "N3": 0.5}, "reference_band_gap_eV": 0.64, "reference_energy_above_the_crystal_meV_per_atom": 120, "reference_structure": {"space_group": "Pmmn", "origin_choice": 2, "cell": {"a": 5.883, "b": 6.701, "c": 5.908}, "sites": [["Ca", "4e", 0.25, 0.0009, 0.2191], ["Sn", "2a", 0.25, 0.25, 0.7708], ["Ge", "2b", 0.25, 0.75, 0.7922], ["N", "4e", 0.25, 0.5227, 0.6149], ["N", "4f", 0.505, 0.25, 0.009]]}}, "structure": {"cell": {"a": 6.753, "b": 6.608, "c": 5.441}, "sites": [["Ca", "4b", 0.2484, 0.1703, 0], ["Sn", "2a", 0, 0.3564, 0.4799], ["Ge", "2a", 0, 0.6546, 0.9745], ["N", "2a", 0, 0.3951, 0.1025], ["N", "2a", 0, 0.6341, 0.6358], ["N", "4b", 0.234, 0.8088, 0.053]], "relaxed_in": "r²SCAN", "starting_structure": "a calculated one from the Alexandria database"}, "ground_state": {"method": "r²SCAN", "program": "dft", "energy_above_hull_meV_per_atom": 96, "magnetic_order": "none"}, "notes_on_the_results": {"notes": ["Those differ slightly, which adds to the error of any difference between the runs, and can by itself fail a check.", "The polarisation is given as this route's and not as the crystal's, since another route gives a much larger one, and a strong field might favour that. On this route the covalently bonded groups keep their own atoms, while on that one they exchange atoms.", "The shifts of the crystal's sites run from the reference to the crystal, and are measured from the mean of the N atoms. The largest shift in any direction is 0.94 Å, of N.", "No switching field is given, since on these unrelaxed paths it comes out higher for this route than for the one on which the groups exchange atoms.", "The path has a gap at every point that was calculated.", "Another reference, in space group Pmmn, lies 145 meV per atom above the crystal. Its unrelaxed path's barrier is 145 meV per atom. By that route the polarisation would be 90.2 μC/cm² along −c, since other atoms end in other places, and so more or less charge is carried across the crystal.", "The search went on to far references, which take a large shear, or a shift of over 1.2 Å for some atom or 0.56 Å as a root mean square. Their paths' values are printed only for comparison, since a real crystal may well not switch by so long a route.", "A far one, in space group P-1, lies 209 meV per atom above the crystal. Its unrelaxed path's barrier is 908 meV per atom, and it carries 125 μC/cm².", "A far one, in space group Pmna, lies 796 meV per atom above the crystal. It gives no polarisation, since it has no gap, or one under 0.15 eV, in r²SCAN (whose gaps are usually too narrow).", "References in which each separate covalent group keeps its own atoms were tried too."]}, "run_times": {"this_property": ["r²SCAN relaxation, 2 runs (16 atoms, 48 k-points): 38 s (8 steps) and 40 s (10 steps) on 4 vCPUs (Intel Xeon).", "r²SCAN relaxation, 4 runs (16 atoms): from 9 s (72 k-points, 2 steps) to 23 s (48 k-points, 12 steps) on 16 vCPUs (Intel Xeon), summing to 61 s.", "r²SCAN single point (16 atoms, 160 k-points): 25 s on 4 vCPUs (Intel Xeon).", "r²SCAN single point, 2 runs (16 atoms): 25 s (360 k-points) and 25 s (180 k-points) on 16 vCPUs (Intel Xeon).", "r²SCAN relaxation, 2 runs (16 atoms): 26 s (96 k-points, 2 steps) and 28 s (48 k-points, 9 steps) on 4 vCPUs (Intel Xeon).", "r²SCAN single point (16 atoms, 200 k-points): 37 s on 4 vCPUs (Intel Xeon).", "r²SCAN single point with band energies, 3 runs (16 atoms, 96 k-points): from 15 s (bands at 7 k-points) to 1.7 min (bands at 127 k-points) on 4 vCPUs (Intel Xeon), summing to 2.3 min.", "r²SCAN single point with Berry-phase polarisation, 9 runs (16 atoms, 252 k-points): 91 s to 2.1 min each on 4 vCPUs (Intel Xeon), summing to 16 min.", "r²SCAN single point with Berry-phase polarisation, 8 runs (16 atoms): from 43 s (210 k-points) to 77 s (252 k-points) on 4 vCPUs (Intel Xeon), summing to 7.5 min.", "r²SCAN single point with Berry-phase polarisation, 10 runs (16 atoms, 252 k-points): 26 to 50 s each on 16 vCPUs (Intel Xeon), summing to 5.9 min.", "r²SCAN single point with band energies, 3 runs (16 atoms, 120 k-points): from 17 s (bands at 120 k-points) to 21 s (bands at 82 k-points) on 16 vCPUs (Intel Xeon), summing to 59 s.", "r²SCAN single point with band energies (16 atoms, 120 k-points, bands at 4 k-points): 19 s on 4 vCPUs (Intel Xeon).", "The learned potential PET-OMat, screening of polarisation-switching paths (16 atoms, 5 paths): 20 s on 4 vCPUs (Intel Xeon).", "Together these used 4.3 vCPU-hours."]}}